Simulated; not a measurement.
{"formula": "La5Ir2Pt", "space_group": "Cmcm", "property": "plasma frequency and Fermi velocity", "method": {"name": "r²SCAN", "program": "The DFT code and BoltzTraP2 26.3.1", "known_error": "In our tests on 28 metals, its plasma frequencies missed the measured ones by 13% in the median and were mostly too high, most of all in the magnets Fe and FeSn, at 1.7 and 2.6 times the measured."}, "notes": ["BoltzTraP2 interpolated the bands from 484 irreducible k-points. The sums over the Fermi surface are at 300 K, without spin–orbit coupling. The plasma frequency is Drude's, unscreened. All electrons are taken to have one mean free path λ, which isn't calculated. Correlations that make electrons heavier are left out."], "values": {"plasma_frequency_eV": 2.26, "rms_fermi_velocity_1e5_m_per_s": 3.31, "resistivity_times_mean_free_path_1e-16_ohm_m2": 34.2, "lowest_plasma_frequency_eV": 1.59, "highest_plasma_frequency_eV": 2.73, "resistivity_times_mean_free_path_along_best_axis_1e-16_ohm_m2": 25.7, "resistivity_times_mean_free_path_along_worst_axis_1e-16_ohm_m2": 66.5}, "structure": {"cell": {"a": 5.758, "b": 13.413, "c": 14.252}, "sites": [["La", "4c", 0, 0.2418, 0.25], ["La", "8f", 0, 0.0527, 0.6152], ["La", "8f", 0, 0.3313, 0.5637], ["Ir", "8f", 0, 0.1476, 0.0591], ["Pt", "4c", 0, 0.7816, 0.25]], "relaxed_in": "r²SCAN", "starting_structure": "a calculated one from the Alexandria database"}, "ground_state": {"method": "r²SCAN", "program": "dft", "energy_above_hull_meV_per_atom": 71, "magnetic_order": "none"}, "notes_on_the_results": {"notes": ["The plasma frequency is 2.73 eV along a, 2.32 along c and 1.59 along b, with a root mean square of 2.26. On their own k-mesh, these sums have 0.62 states per eV and atom at the Fermi level.", "The resistivity times λ is 25.7 × 10⁻¹⁶ Ω m² along a, 29.7 along c and 66.5 along b, with a harmonic mean of 34.2."]}, "run_times": {"this_property": ["r²SCAN single point with band energies, 7 runs (16 atoms, 80 k-points): from 38 s to 1.8 min (both of those: bands at 320 k-points) on 16 vCPUs, summing to 8.3 min.", "BoltzTraP2, band interpolation and Boltzmann transport, 4 runs (16 atoms): from 2 s (11 bands, 35 irreducible k-points) to 5 s (11 bands, 484 irreducible k-points) on 4 vCPUs (AMD EPYC), summing to 12 s.", "Together these used 2.2 vCPU-hours."]}}